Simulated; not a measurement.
{"formula": "MgNiPd2", "space_group": "P4/mmm", "property": "magnetic ground state among collinear orders", "method": {"name": "r²SCAN", "program": "dft", "known_error": "On metals of V to Ni other than oxides and halides in our tests, it told rightly whether a magnet has a net moment or is an antiferromagnet in 82 of 96, made strong magnets' net moments 14% too large on average, and gave moments to 13 of 22 that have no magnetic order. Its competing phases and elements may have used any of our builds. Put on one zero, their energies agreed within 0.13 meV per atom in nine of ten, but about one magnetic run in fifty ended in another state."}, "notes": ["The moments are spins alone, and a site's is that within a sphere whose radius is about 0.4 of its atom's shortest bond.", "Plain r²SCAN's moments in the antiferromagnetic metals that we tested were about right where the measured ones are large, but 1 to 2 μB too high where those are about 2 μB or less. Plain r²SCAN also gives moments, small or large, to many metals that have no magnetic order."], "caution": "Some of these results are doubtful; see the notes after them.", "values": {"magnetic_order": "antiferromagnetic", "kind_of_order_is_decided_in_this_method": true, "net_moment_μB_per_formula_unit": 0.0, "site_moments_μB": {"Ni": [0.85, -0.85]}, "list_of_orders": [{"order": "the ground state's order (spins opposed in none of the Ni–Ni pairs at 3.04 Å and all at 4.29 Å)", "energy_meV_per_magnetic_atom": -24}, {"order": "spins opposed in none of the Ni–Ni pairs at 3.04 Å and half at 4.29 Å", "energy_meV_per_magnetic_atom": -16.1}, {"order": "parallel spins", "energy_meV_per_magnetic_atom": 0}, {"order": "spins opposed in half of the Ni–Ni pairs at 3.04 Å and half at 4.29 Å", "energy_meV_per_magnetic_atom": 8.3}, {"order": "spins opposed in all of the Ni–Ni pairs at 3.04 Å and none at 4.29 Å", "energy_meV_per_magnetic_atom": 19.1}]}, "structure": {"cell": {"a": 4.286, "c": 3.053}, "sites": [["Mg", "1a", 0, 0, 0], ["Ni", "1c", 0.5, 0.5, 0], ["Pd", "2e", 0, 0.5, 0.5]], "relaxed_in": "r²SCAN", "starting_structure": "a calculated one from the Alexandria database"}, "ground_state": {"method": "r²SCAN", "program": "dft", "energy_above_hull_meV_per_atom": 94}, "notes_on_the_results": {"notes": ["By their coarse meshes of k-points, the list's energies can be several meV off.", "Spins are parallel out to 3.05 Å, and opposed in all of the Ni–Ni pairs at 4.29 Å and in all at 5.26 Å. The spins form alternating (110) layers, 3.0 Å apart.", "This is the lowest state found from ten collinear starts. The list's distances and energies, per Ni, are from rougher runs with fewer k-points, on the structure relaxed from parallel spins. With the two compared states relaxed and with the full k-points, this state lies 27 meV per Ni below parallel spins. The list leaves out further states, from +14.2 up."]}}